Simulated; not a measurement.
{"film": "amorphous In–Ga oxide (In:Ga = 2:1)", "defect": "an oxygen vacancy", "method": "Plane-wave PAW DFT in VASP 6.6.1, with the potentials In_d, Ga_d_GW, Zn, O and H, at 450 eV, in a periodic amorphous cell of about 72 metal atoms, made self-consistent at the one k-point (¼, ¼, ¼). Each run begins with a rough one in PBEsol, which in a charged cell gives a BRMIX warning, as it starts from neutral atoms. Every run is a single point at a structure that r²SCAN relaxed in our DFT code, in a cell that a learned potential had quenched. A defect's structure is a minimum from a search about one site. It needn't be the lowest there, nor its charge the stable one. The cell has one defect for about 100 O, and a uniform background cancels any charge. Its O are matched to the perfect film's by the least movement, which also names any vacant site, and a distance from the defect is from the nearest of that site and its H. The O K edge is the absorption of X-rays by one O's 1s electron, in the dipole approximation, as the mean of three polarisations. The cell is made self-consistent, without spin, with a whole 1s electron or half of one taken from that O and from the cell, in the meta-GGA r²SCAN or LAK. With that density held, the empty levels are found at four special k-points. A line's energy is its level, plus the cost in total energy of the whole hole in the same functional, plus one constant for each method, which puts crystalline ZnO's highest peak at 537.6 eV, the median of seven published spectra, which span 1.1 eV. Lines are Gaussians, 1 eV wide at half height, and there are no vibrations or excitations of a second electron. Everything is for 528 to 548 eV. The edge is where the cross-section first reaches 0.25 Mb, the mean energy is weighted by it, and a peak is a maximum that stands out by 3% of the highest. An initial-state shift is the depth of r²SCAN's 1s level with no hole, less the mean in the perfect cell. For that, the levels of the half of the atoms that lie furthest from the defect are aligned with the perfect cell's. The O is the hydroxyl's, or at a vacancy the one within 4 Å whose level the vacancy changes most, up or down. It's compared with the O at the same site of the perfect film. A film's spectrum would be the mean over all its O. The initial-state shifts aren't corrected for the charged defect's periodic images or background. In, Ga and Zn count as bonded to O within 2.65, 2.35 and 2.5 Å, and to H within 2.45, 2.2 and 2.25, and H to O within 1.3.", "film's_making": "The film is modelled by 8 cubic, periodic and stoichiometric cells of 180 atoms, with no surface and no hydrogen of their own. A learned potential cooled each from a melt, at 10 K/ps from 1,900 to 700 K, at no pressure. r²SCAN relaxed the cells to zero pressure, though a cube keeps a shear stress of about 1 GPa, and aged them: it put a vacancy (neutral, and +2) or a proton at each O, or a hydride beside each metal atom, relaxed, undid that and relaxed again, and kept any form that was over 0.04 eV lower with no O–O or metal–metal bond. A wider search can still find lower ones. A sputtered or ALD film isn't made so, and its structure may differ.", "known_errors": "At three sites in r²SCAN with a whole hole, a 3×3×3 mesh in place of the four k-points changed the cross-section by 1% on average, and moved the edge and peaks by at most 0.1 eV, though a faint peak can come or go. No larger cell was tried, and no second code has repeated a spectrum.", "lab_check": "Six measured peaks of crystalline β-Ga₂O₃, In₂O₃ and Mg(OH)₂ were compared with our nearest ones. On the scale that we had fixed beforehand, from the highest peaks of ZnO and MgO, r²SCAN's with a whole hole were 1.0 eV off on average, or 30% of the peaks' spacing, which misses our bar of 15%. That matched different peaks of MgO, so after seeing the spectra we set the scale here on ZnO alone. On it the miss is 0.5 eV (15%) with a whole hole in either functional, which is no fresh test. Half a hole does as well on the oxides, but gives no separate first peak in the hydroxide. The heights weren't checked, and we found no measured spectrum of a film like these or of a defect.", "series": "O K edges: oxygen vacancies in amorphous In–Ga oxide (In:Ga = 2:1)", "cell": {"name": "cell 3, site 110", "atoms_with_no_defect": "In48 Ga24 O108", "side_Å": 13.19, "film's_density_g/cm³": 6.44}, "charge": "+2", "metals_about_the_vacant_site_in_the_perfect_film": "In4", "atoms_within_4_Å_of_the_defect_or_described_below,_by_their_numbers_in_this_cell,_xyz_in_Å": "the vacant site: 0.00 0.00 0.00; O 83: -1.10 1.39 -0.20; In 36: 0.03 0.48 -2.09; In 30: -0.95 -1.94 0.30; O 93: 1.86 0.36 -1.25; O 128: 1.60 0.26 1.73; In 4: -0.14 1.64 1.76; O 177: 0.98 -2.37 -0.38; In 31: 2.49 -0.98 0.21; O 127: -2.54 -0.81 0.92; O 82: -0.80 -1.60 -2.21; In 9: -3.07 0.54 -0.64; Ga 66: -0.68 3.19 -0.76; O 124: -0.32 -2.39 2.33; O 168: -2.03 0.63 -2.63; O 142: 0.79 3.25 0.54; O 126: 0.46 2.67 -2.14; O 176: -0.70 0.40 3.38; In 27: 2.29 2.55 -0.95; Ga 65: 0.68 -2.83 -2.18; In 23: 0.94 -0.83 3.52", "about_this_form": ["A wider search in r²SCAN has since found a lower form at this site and charge."], "O": "atom 177", "is": "the most changed O within 4 Å", "neighbours_(and_how_many_O_each_metal_has)": "Ga at 1.88 Å (4 O), In at 2.09 Å (5 O), In at 2.13 Å (5 O)", "from_the_defect_Å": 2.59, "in_the_perfect_film": "Ga at 1.87 Å (5 O), In at 2.19 Å (5 O), In at 2.19 Å (6 O)", "moved_from_there_Å": 0.33, "initial-state_shift_in_r²SCAN_eV": 0.29, "of_which_the_change_from_the_perfect_film_eV": 0.69, "absorption_in_the_perfect_film": {"cross-section_in_Mb_at_every_0.5_eV_from_528_eV": {"r²SCAN, whole hole": "0.00 0.00 0.00 0.00 0.02 0.05 0.11 0.22 0.39 0.64 0.97 1.07 0.81 0.61 0.63 0.72 0.82 0.78 0.77 0.79 0.75 0.71 0.67 0.64 0.59 0.52 0.46 0.42 0.40 0.35 0.30 0.29 0.30 0.28 0.26 0.26 0.29 0.34 0.37 0.38 0.41", "r²SCAN, half a hole": "0.00 0.00 0.00 0.02 0.05 0.10 0.17 0.25 0.37 0.61 0.92 1.01 0.79 0.63 0.69 0.88 0.94 0.88 0.94 0.98 0.96 0.89 0.86 0.82 0.76 0.70 0.62 0.55 0.50 0.42 0.40 0.39 0.36 0.32 0.30 0.32 0.36 0.39 0.40 0.43 0.45", "LAK, whole hole": "0.00 0.00 0.00 0.00 0.01 0.05 0.11 0.22 0.38 0.63 0.95 1.06 0.82 0.64 0.65 0.71 0.77 0.72 0.73 0.76 0.72 0.68 0.66 0.63 0.59 0.51 0.45 0.42 0.40 0.35 0.29 0.28 0.29 0.28 0.26 0.26 0.29 0.33 0.37 0.37 0.39"}, "peaks_in_eV_(and_Mb)": {"r²SCAN, whole hole": "533.3 (1.08), 536.1 (0.82), 537.4 (0.79)", "r²SCAN, half a hole": "533.3 (1.03), 535.8 (0.95), 537.5 (0.98)", "LAK, whole hole": "533.3 (1.07), 536.0 (0.77), 537.4 (0.76)"}, "edge_eV": {"r²SCAN, whole hole": 531.59, "r²SCAN, half a hole": 531.5, "LAK, whole hole": 531.6}, "mean_energy_eV": {"r²SCAN, whole hole": 538.22, "r²SCAN, half a hole": 538.46, "LAK, whole hole": 538.21}}, "absorption_with_the_defect": {"cross-section_in_Mb_at_every_0.5_eV_from_528_eV": {"r²SCAN, whole hole": "0.00 0.00 0.00 0.00 0.01 0.08 0.20 0.29 0.42 0.62 0.81 0.94 0.93 0.75 0.62 0.65 0.64 0.62 0.69 0.71 0.63 0.54 0.55 0.61 0.62 0.59 0.56 0.54 0.50 0.46 0.45 0.39 0.33 0.34 0.36 0.35 0.34 0.33 0.31 0.32 0.32", "r²SCAN, half a hole": "0.00 0.00 0.00 0.01 0.04 0.12 0.25 0.39 0.49 0.56 0.75 0.93 0.91 0.78 0.67 0.77 0.83 0.82 0.85 0.85 0.74 0.64 0.65 0.72 0.75 0.75 0.74 0.69 0.62 0.59 0.52 0.44 0.42 0.44 0.43 0.42 0.41 0.38 0.37 0.37 0.33", "LAK, whole hole": "0.00 0.00 0.00 0.00 0.02 0.11 0.21 0.29 0.43 0.64 0.81 0.90 0.89 0.73 0.62 0.64 0.62 0.61 0.69 0.68 0.59 0.52 0.54 0.59 0.60 0.57 0.53 0.51 0.49 0.46 0.45 0.38 0.31 0.33 0.35 0.34 0.33 0.33 0.31 0.31 0.31"}, "peaks_in_eV_(and_Mb)": {"r²SCAN, whole hole": "533.7 (0.96), 535.7 (0.66), 537.3 (0.72), 539.9 (0.62), 545.0 (0.36)", "r²SCAN, half a hole": "533.7 (0.94), 537.2 (0.87), 540.3 (0.75)", "LAK, whole hole": "533.7 (0.92), 535.6 (0.65), 537.2 (0.71), 539.8 (0.60), 545.0 (0.35)"}, "edge_eV": {"r²SCAN, whole hole": 531.25, "r²SCAN, half a hole": 531.0, "LAK, whole hole": 531.25}, "mean_energy_eV": {"r²SCAN, whole hole": 538.41, "r²SCAN, half a hole": 538.61, "LAK, whole hole": 538.37}}, "change_from_the_perfect_film_eV": {"edge": {"r²SCAN, whole hole": -0.34, "r²SCAN, half a hole": -0.5, "LAK, whole hole": -0.36}, "mean energy": {"r²SCAN, whole hole": 0.19, "r²SCAN, half a hole": 0.15, "LAK, whole hole": 0.16}}, "run_times": ["r²SCAN ground state, with core levels and field gradients, in VASP, 2 runs (179 to 180 atoms): 624 to 1,109 s each on 16 vCPUs (AMD EPYC).", "r²SCAN single point with a core hole, and its absorption at that density, in VASP, 2 runs (179 to 180 atoms): 2,693 to 3,057 s each on 16 vCPUs (AMD EPYC).", "r²SCAN single point with half a core hole, and its absorption at that density, in VASP, 2 runs (179 to 180 atoms): 3,143 to 5,589 s each on 16 vCPUs (AMD EPYC).", "LAK single point with a core hole, and its absorption at that density, in VASP, 2 runs (179 to 180 atoms): 2,981 to 3,507 s each on 16 vCPUs (AMD EPYC).", "LAK ground state, with core levels and field gradients, in VASP, 2 runs (179 to 180 atoms): 828 to 1,171 s each on 16 vCPUs (AMD EPYC)."]}